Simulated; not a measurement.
{"formula": "Ca2GaSn", "space_group": "Amm2", "property": "Bader charges", "method": {"name": "r²SCAN, with Bader's analysis of the density", "program": "our DFT code", "known_error": "In our tests on over 100 crystals, our DFT code's and VASP's mean charges of an element differed by 0.01 e in the median, and by about 0.3 e at most, in perchlorates, where our DFT code's match a calculation with all the electrons."}, "notes": ["A Bader charge is not an oxidation state: in a salt it's usually smaller, and in an alloy it also counts how the atoms share the space.", "Our own script averages the atoms' charges, and gives any maximum of the density on a bond between two like atoms of a non-metal or metalloid to those atoms.", "Electrons between the atoms, as in an electride, count as an atom's unless the density has a maximum there.", "The values leave out spin–orbit coupling."], "structure": {"cell": {"a": 4.345, "b": 4.593, "c": 11.36}, "sites": [["Ca", "2a", 0, 0, 0], ["Ca", "2b", 0.5, 0, 0.2784], ["Ga", "2a", 0, 0, 0.7176], ["Sn", "2b", 0.5, 0, 0.5676]], "relaxed_in": "r²SCAN", "starting_structure": "a calculated one from the Materials Project"}, "values": {"mean_charges_e": {"Ca": 1.37, "Ga": -1.19, "Sn": -1.54}, "mean_basin_volumes_Å3": {"Ca": 16.1, "Ga": 37.0, "Sn": 44.1}}, "ground_state": {"method": "r²SCAN", "program": "our DFT code", "energy_above_hull_meV_per_atom": 17, "magnetic_order": "none"}, "run_times": {"this_property": ["Our DFT code, r²SCAN single point with Bader charges (4 atoms, 1,944 k-points): 44 s on 4 vCPUs (AMD EPYC)."]}}